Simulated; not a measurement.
{"material": "amorphous Ho₀.₉Ga₀.₁O₁.₅ on 3C-SiC", "family": "amorphous insulators on silicon, germanium and other cubic channels", "design": {"channel": "3C-SiC", "host": "Ho", "guest": "Ga", "share": 0.1, "nitrogen": 0}, "what": "one periodic stack of amorphous Ho₀.₉Ga₀.₁O₁.₅ and 3C-SiC(001), with two interfaces", "formula": "Ga3Ho27C60O65Si70", "method": "A stack is periodic, with two abrupt interfaces on 3C-SiC(001), and has no native oxide, interlayer, hydrogen or fixed charge. Both of the channel's faces end in Si. The insulator has just enough extra anions to take the electrons of the faces' cut bonds. The insulator was melted and quenched between the faces by the learned potential PET-MAD, with every mass set to 25 u, under restraints that keep the channel whole, its back bonds free of anions, the anions apart and the film unpolarised. Then r²SCAN relaxed it for up to about eight steps at one k-point, with the channel's inner planes held, and lined up the two sides by the potentials at their atoms. The insulator's edges are medians over 6 cells of the glass alone, which PET-MAD quenched and r²SCAN relaxed. They are from PBE0 with 1/ε∞ of exact exchange, in one snapshot of PET-MAD's zero-point and 300 K vibrations. The channel's edges are HSE06's at r²SCAN's lattice, with the valence edge raised as spin–orbit coupling raises r²SCAN's. The code is our DFT code, but for the channel's lattice and spin–orbit shift and the glass's ε∞, which are VASP's.", "check_against_measurements": {"summary": "This method failed its check, against internal photoemission from one group on 12 channels and photoemission from seven groups on silicon. Between channels, a change in the insulator's conduction edge over the channel's valence edge was 0.68 eV off (root mean square), where 0.5 was allowed and predicting no change gives 0.70. A change of insulator was 0.69 eV off for electrons, against 0.64, and 0.87 for holes, against 0.92. Without silica, both were about twice as far off as predicting no change. Against internal photoemission, the conduction edges of insulators other than silica lay 0.5 eV too low on silicon, on average, and 0.5 eV too high on germanium. Barriers for holes were 0.7 eV too high on average, and Al₂O₃'s and HfO₂'s on silicon 0.9 to 2.3 eV too high. Nine of the alloy channels weren't compared, SiGe among them. The channel's gap, which the barrier for electrons subtracts, is unchecked, as are the density, the permittivity and the bonds.", "properties": {}}, "known_limit": "Where our DFT code holds a lanthanide's 4f shell in the core, it uses pslibrary's PAW files with an added f projector. That projector was set by agreement with VASP, so a repeat in VASP isn't wholly independent.", "caveats": ["The potential feels no long-range field, and it sets where the ions near the interface end up, and so the interface's dipole. Melting eight pairs again in r²SCAN moved their mean barriers by up to 0.7 eV, and the standard errors leave that out.", "A stack has a gap if r²SCAN gives it over 0.3 eV at its one k-point. The others are averaged in, and the mean is unsound if they are the majority.", "The learned potential treated Ho as Y. DFT has Ho with its 4f shell in the core, so the edges leave out any 4f levels.", "By our own rule, a cell is partly crystallised if its cations' strongest Bragg peak is over half a perfect crystal's. Glassy ones have 0.15 to 0.4 of it, and some lie between.", "The hybrid's gaps of these glasses can miss those of real films by about 2 eV either way. Silica's is 9.9 eV against a measured 8.9 (Afanas'ev and Stesmans, 2000)."], "this_stack": {"electron_barrier_ev": 1.805, "hole_barrier_ev": 1.489, "r2scan_gap_at_one_k_point_ev": 2.457}, "mean_of_all_stacks": {"electron_barrier_ev": 2.491, "hole_barrier_ev": 0.804, "percent_with_a_gap": 100.0}, "partly_crystallised": false, "strongest_bragg_peak_of_the_cations": 0.305, "mean_atom_of_the_channel_faces": {"bonds_to_insulator_anions": 2.1, "bonds_to_insulator_cations": 0.0, "bonds_along_the_face": 0.0, "share_with_under_four_bonds": 0.0}, "largest_force_left_ev_angstrom": 0.076, "quench_ps": 13.8, "structure_from_learned_potential": {"lattice_angstrom": [[8.708, 4.354, 0.0], [-4.354, 8.708, 0.0], [0.0, 0.0, 29.122]], "sites_fractional": [["Si", 0.992, 0.9936, 0.4428], ["Si", 0.2714, 0.1067, 0.452], ["Si", 0.1941, 0.4224, 0.4567], ["Si", 0.5002, 0.5007, 0.446], ["Si", 0.4212, 0.8089, 0.4507], ["Si", 0.7073, 0.9034, 0.4416], ["Si", 0.6303, 0.2096, 0.4506], ["Si", 0.9161, 0.2994, 0.4426], ["Si", 0.7837, 0.5938, 0.4442], ["Si", 0.0764, 0.6861, 0.4655], ["C", 0.2478, 0.2582, 0.414], ["C", 0.3499, 0.9565, 0.4158], ["C", 0.4492, 0.6542, 0.4123], ["C", 0.5547, 0.3478, 0.4125], ["C", 0.6535, 0.0581, 0.4107], ["C", 0.7468, 0.7478, 0.4084], ["C", 0.8515, 0.449, 0.4093], ["C", 0.9505, 0.1473, 0.4075], ["C", 0.0482, 0.8409, 0.413], ["C", 0.1476, 0.5581, 0.4147], ["Si", 0.1044, 0.2024, 0.3732], ["Si", 0.1985, 0.8968, 0.3759], ["Si", 0.2953, 0.6029, 0.3754], ["Si", 0.3986, 0.2989, 0.3754], ["Si", 0.4977, 0.0047, 0.3747], ["Si", 0.5969, 0.7, 0.3722], ["Si", 0.701, 0.3986, 0.3726], ["Si", 0.801, 0.1014, 0.3714], ["Si", 0.9031, 0.797, 0.3733], ["Si", 0.0041, 0.5038, 0.3741], ["C", 0.15, 0.05, 0.3364], ["C", 0.45, 0.15, 0.3364], ["C", 0.35, 0.45, 0.3364], ["C", 0.65, 0.55, 0.3364], ["C", 0.55, 0.85, 0.3364], ["C", 0.85, 0.95, 0.3364], ["C", 0.75, 0.25, 0.3364], ["C", 0.05, 0.35, 0.3364], ["C", 0.95, 0.65, 0.3364], ["C", 0.25, 0.75, 0.3364], ["Si", 0.0, 0.0, 0.299], ["Si", 0.3, 0.1, 0.299], ["Si", 0.2, 0.4, 0.299], ["Si", 0.5, 0.5, 0.299], ["Si", 0.4, 0.8, 0.299], ["Si", 0.7, 0.9, 0.299], ["Si", 0.6, 0.2, 0.299], ["Si", 0.9, 0.3, 0.299], ["Si", 0.8, 0.6, 0.299], ["Si", 0.1, 0.7, 0.299], ["C", 0.25, 0.25, 0.2616], ["C", 0.35, 0.95, 0.2616], ["C", 0.45, 0.65, 0.2616], ["C", 0.55, 0.35, 0.2616], ["C", 0.65, 0.05, 0.2616], ["C", 0.75, 0.75, 0.2616], ["C", 0.85, 0.45, 0.2616], ["C", 0.95, 0.15, 0.2616], ["C", 0.05, 0.85, 0.2616], ["C", 0.15, 0.55, 0.2616], ["Si", 0.1, 0.2, 0.2243], ["Si", 0.2, 0.9, 0.2243], ["Si", 0.3, 0.6, 0.2243], ["Si", 0.4, 0.3, 0.2243], ["Si", 0.5, 1.0, 0.2243], ["Si", 0.6, 0.7, 0.2243], ["Si", 0.7, 0.4, 0.2243], ["Si", 0.8, 0.1, 0.2243], ["Si", 0.9, 0.8, 0.2243], ["Si", 1.0, 0.5, 0.2243], ["C", 0.15, 0.05, 0.1869], ["C", 0.45, 0.15, 0.1869], ["C", 0.35, 0.45, 0.1869], ["C", 0.65, 0.55, 0.1869], ["C", 0.55, 0.85, 0.1869], ["C", 0.85, 0.95, 0.1869], ["C", 0.75, 0.25, 0.1869], ["C", 0.05, 0.35, 0.1869], ["C", 0.95, 0.65, 0.1869], ["C", 0.25, 0.75, 0.1869], ["Si", 0.0, 0.0, 0.1495], ["Si", 0.3, 0.1, 0.1495], ["Si", 0.2, 0.4, 0.1495], ["Si", 0.5, 0.5, 0.1495], ["Si", 0.4, 0.8, 0.1495], ["Si", 0.7, 0.9, 0.1495], ["Si", 0.6, 0.2, 0.1495], ["Si", 0.9, 0.3, 0.1495], ["Si", 0.8, 0.6, 0.1495], ["Si", 0.1, 0.7, 0.1495], ["C", 0.25, 0.25, 0.1121], ["C", 0.35, 0.95, 0.1121], ["C", 0.45, 0.65, 0.1121], ["C", 0.55, 0.35, 0.1121], ["C", 0.65, 0.05, 0.1121], ["C", 0.75, 0.75, 0.1121], ["C", 0.85, 0.45, 0.1121], ["C", 0.95, 0.15, 0.1121], ["C", 0.05, 0.85, 0.1121], ["C", 0.15, 0.55, 0.1121], ["Si", 0.1, 0.2022, 0.0741], ["Si", 0.1994, 0.8987, 0.0778], ["Si", 0.2971, 0.5966, 0.0731], ["Si", 0.4015, 0.3017, 0.0727], ["Si", 0.5005, 0.0015, 0.0779], ["Si", 0.5989, 0.6978, 0.0754], ["Si", 0.6997, 0.4002, 0.0715], ["Si", 0.8001, 0.1024, 0.0761], ["Si", 0.9004, 0.7971, 0.0767], ["Si", 0.9996, 0.4976, 0.0711], ["C", 0.1526, 0.0464, 0.0414], ["C", 0.4549, 0.145, 0.0392], ["C", 0.3474, 0.4486, 0.0299], ["C", 0.6452, 0.5529, 0.0326], ["C", 0.5484, 0.8534, 0.042], ["C", 0.8507, 0.9491, 0.0426], ["C", 0.7521, 0.2459, 0.0342], ["C", 0.0499, 0.3451, 0.029], ["C", 0.9468, 0.6529, 0.0361], ["C", 0.2443, 0.7532, 0.0396], ["Si", 0.0023, 0.9919, 0.008], ["Si", 0.3052, 0.0858, 0.0059], ["Si", 0.2095, 0.3659, 0.9879], ["Si", 0.489, 0.5279, 0.9927], ["Si", 0.3951, 0.8157, 0.0078], ["Si", 0.7, 0.9025, 0.0078], ["Si", 0.6046, 0.1755, 0.9994], ["Si", 0.9024, 0.2662, 0.9925], ["Si", 0.7912, 0.6268, 0.9972], ["Si", 0.0933, 0.7192, 0.0006], ["O", 0.2535, 0.9833, 0.5775], ["Ho", 0.2723, 0.7462, 0.5693], ["O", 0.6901, 0.7208, 0.6562], ["O", 0.3513, 0.7901, 0.4995], ["O", 0.0766, 0.4867, 0.6831], ["O", 0.693, 0.2849, 0.8515], ["O", 0.6325, 0.3805, 0.5873], ["O", 0.9406, 0.875, 0.6212], ["Ho", 0.3152, 0.6229, 0.907], ["O", 0.6402, 0.5177, 0.7763], ["O", 0.7403, 0.7751, 0.9763], ["Ho", 0.985, 0.4902, 0.9101], ["O", 0.3408, 0.1905, 0.8567], ["O", 0.7825, 0.2598, 0.4738], ["O", 0.4057, 0.5457, 0.584], ["Ho", 0.3633, 0.8533, 0.7177], ["Ho", 0.3128, 0.9727, 0.8408], ["O", 0.4362, 0.6881, 0.9758], ["Ho", 0.4367, 0.3355, 0.5509], ["O", 0.643, 0.5481, 0.4743], ["O", 0.5708, 0.181, 0.5016], ["O", 0.9874, 0.3147, 0.8535], ["O", 0.9357, 0.521, 0.771], ["O", 0.6022, 0.2262, 0.7411], ["Ga", 0.0544, 0.4037, 0.7406], ["Ho", 0.7556, 0.1955, 0.5548], ["O", 0.4309, 0.0054, 0.7808], ["Ho", 0.6412, 0.93, 0.6343], ["O", 0.0653, 0.1571, 0.6384], ["Ho", 0.6545, 0.0065, 0.7547], ["Ho", 0.9307, 0.3451, 0.6464], ["O", 0.1312, 0.6317, 0.9566], ["O", 0.9102, 0.6403, 0.476], ["O", 0.2616, 0.2105, 0.9737], ["O", 0.5741, 0.8654, 0.4731], ["O", 0.4962, 0.1431, 0.5967], ["O", 0.2905, 0.6956, 0.7662], ["O", 0.9474, 0.252, 0.7299], ["Ho", 0.6308, 0.6097, 0.5951], ["O", 0.1249, 0.5858, 0.8584], ["O", 0.4955, 0.021, 0.684], ["Ho", 0.0426, 0.7193, 0.6628], ["O", 0.1212, 0.0494, 0.473], ["Ga", 0.9225, 0.0414, 0.6486], ["Ho", 0.8545, 0.1656, 0.8768], ["O", 0.8721, 0.3096, 0.94], ["O", 0.9497, 0.3524, 0.5688], ["O", 0.2134, 0.3477, 0.7686], ["O", 0.7492, 0.4408, 0.6799], ["O", 0.0514, 0.3271, 0.475], ["O", 0.3793, 0.3095, 0.6778], ["O", 0.0449, 0.8636, 0.9763], ["O", 0.2202, 0.04, 0.7146], ["Ho", 0.6015, 0.2746, 0.6619], ["O", 0.9749, 0.7829, 0.7322], ["O", 0.4029, 0.781, 0.863], ["O", 0.1386, 0.5426, 0.5015], ["O", 0.2537, 0.3036, 0.5919], ["O", 0.8242, 0.075, 0.8019], ["O", 0.3496, 0.9483, 0.976], ["Ho", 0.2963, 0.1094, 0.6389], ["O", 0.1112, 0.926, 0.8125], ["O", 0.6944, 0.9677, 0.5604], ["O", 0.8222, 0.5548, 0.9504], ["O", 0.1897, 0.4055, 0.9331], ["Ho", 0.768, 0.3354, 0.7803], ["O", 0.107, 0.5989, 0.5977], ["Ho", 0.2031, 0.3616, 0.8423], ["Ho", 0.2737, 0.4816, 0.6402], ["O", 0.7794, 0.1617, 0.6314], ["O", 0.8357, 0.6344, 0.5641], ["Ho", 0.0862, 0.7025, 0.794], ["Ho", 0.7483, 0.6383, 0.7243], ["Ho", 0.8917, 0.8551, 0.5464], ["O", 0.3224, 0.1572, 0.5027], ["O", 0.5624, 0.255, 0.9554], ["Ho", 0.0007, 0.0272, 0.7527], ["O", 0.3676, 0.4462, 0.4776], ["O", 0.4825, 0.487, 0.9391], ["O", 0.6607, 0.031, 0.9756], ["O", 0.3953, 0.4848, 0.8514], ["Ga", 0.9931, 0.53, 0.5514], ["Ho", 0.4773, 0.6466, 0.8036], ["Ho", 0.3714, 0.1992, 0.7451], ["O", 0.8471, 0.9468, 0.4708], ["Ho", 0.1198, 0.1697, 0.5479], ["O", 0.9581, 0.1133, 0.9739], ["Ho", 0.4722, 0.9859, 0.5404], ["Ho", 0.5079, 0.3187, 0.8888], ["O", 0.262, 0.7362, 0.6594], ["O", 0.5842, 0.7863, 0.7497], ["O", 0.8205, 0.9959, 0.7015], ["O", 0.9359, 0.073, 0.5473], ["O", 0.0853, 0.7884, 0.5111], ["O", 0.4929, 0.8116, 0.5899]]}, "structure_after_r2scan": {"lattice_angstrom": [[8.708, 4.354, 0.0], [-4.354, 8.708, 0.0], [0.0, 0.0, 29.122]], "sites_fractional": [["Si", 0.9926, 0.9934, 0.4431], ["Si", 0.2721, 0.1058, 0.4528], ["Si", 0.1942, 0.4217, 0.4571], ["Si", 0.5007, 0.4995, 0.4466], ["Si", 0.4211, 0.8073, 0.4512], ["Si", 0.7082, 0.9026, 0.442], ["Si", 0.6309, 0.2075, 0.4515], ["Si", 0.9159, 0.2991, 0.4432], ["Si", 0.7847, 0.5942, 0.4445], ["Si", 0.077, 0.6843, 0.4664], ["C", 0.2484, 0.2571, 0.4145], ["C", 0.3503, 0.9555, 0.4163], ["C", 0.4495, 0.6532, 0.4126], ["C", 0.5552, 0.3465, 0.413], ["C", 0.6545, 0.0572, 0.411], ["C", 0.7473, 0.7477, 0.4085], ["C", 0.8518, 0.449, 0.4097], ["C", 0.9507, 0.1476, 0.4079], ["C", 0.0486, 0.8414, 0.413], ["C", 0.148, 0.5579, 0.415], ["Si", 0.1045, 0.2019, 0.3736], ["Si", 0.1985, 0.897, 0.3763], ["Si", 0.2957, 0.6024, 0.3757], ["Si", 0.3987, 0.2983, 0.3758], ["Si", 0.4982, 0.0042, 0.3751], ["Si", 0.5972, 0.7, 0.3726], ["Si", 0.7013, 0.3982, 0.373], ["Si", 0.8014, 0.1017, 0.3717], ["Si", 0.9035, 0.7972, 0.3736], ["Si", 0.0042, 0.5039, 0.3745], ["C", 0.15, 0.05, 0.3364], ["C", 0.45, 0.15, 0.3364], ["C", 0.35, 0.45, 0.3364], ["C", 0.65, 0.55, 0.3364], ["C", 0.55, 0.85, 0.3364], ["C", 0.85, 0.95, 0.3364], ["C", 0.75, 0.25, 0.3364], ["C", 0.05, 0.35, 0.3364], ["C", 0.95, 0.65, 0.3364], ["C", 0.25, 0.75, 0.3364], ["Si", 0.0, 0.0, 0.299], ["Si", 0.3, 0.1, 0.299], ["Si", 0.2, 0.4, 0.299], ["Si", 0.5, 0.5, 0.299], ["Si", 0.4, 0.8, 0.299], ["Si", 0.7, 0.9, 0.299], ["Si", 0.6, 0.2, 0.299], ["Si", 0.9, 0.3, 0.299], ["Si", 0.8, 0.6, 0.299], ["Si", 0.1, 0.7, 0.299], ["C", 0.25, 0.25, 0.2616], ["C", 0.35, 0.95, 0.2616], ["C", 0.45, 0.65, 0.2616], ["C", 0.55, 0.35, 0.2616], ["C", 0.65, 0.05, 0.2616], ["C", 0.75, 0.75, 0.2616], ["C", 0.85, 0.45, 0.2616], ["C", 0.95, 0.15, 0.2616], ["C", 0.05, 0.85, 0.2616], ["C", 0.15, 0.55, 0.2616], ["Si", 0.1, 0.2, 0.2243], ["Si", 0.2, 0.9, 0.2243], ["Si", 0.3, 0.6, 0.2243], ["Si", 0.4, 0.3, 0.2243], ["Si", 0.5, 1.0, 0.2243], ["Si", 0.6, 0.7, 0.2243], ["Si", 0.7, 0.4, 0.2243], ["Si", 0.8, 0.1, 0.2243], ["Si", 0.9, 0.8, 0.2243], ["Si", 1.0, 0.5, 0.2243], ["C", 0.15, 0.05, 0.1869], ["C", 0.45, 0.15, 0.1869], ["C", 0.35, 0.45, 0.1869], ["C", 0.65, 0.55, 0.1869], ["C", 0.55, 0.85, 0.1869], ["C", 0.85, 0.95, 0.1869], ["C", 0.75, 0.25, 0.1869], ["C", 0.05, 0.35, 0.1869], ["C", 0.95, 0.65, 0.1869], ["C", 0.25, 0.75, 0.1869], ["Si", 0.0, 0.0, 0.1495], ["Si", 0.3, 0.1, 0.1495], ["Si", 0.2, 0.4, 0.1495], ["Si", 0.5, 0.5, 0.1495], ["Si", 0.4, 0.8, 0.1495], ["Si", 0.7, 0.9, 0.1495], ["Si", 0.6, 0.2, 0.1495], ["Si", 0.9, 0.3, 0.1495], ["Si", 0.8, 0.6, 0.1495], ["Si", 0.1, 0.7, 0.1495], ["C", 0.25, 0.25, 0.1121], ["C", 0.35, 0.95, 0.1121], ["C", 0.45, 0.65, 0.1121], ["C", 0.55, 0.35, 0.1121], ["C", 0.65, 0.05, 0.1121], ["C", 0.75, 0.75, 0.1121], ["C", 0.85, 0.45, 0.1121], ["C", 0.95, 0.15, 0.1121], ["C", 0.05, 0.85, 0.1121], ["C", 0.15, 0.55, 0.1121], ["Si", 0.1001, 0.202, 0.0737], ["Si", 0.1991, 0.8985, 0.0774], ["Si", 0.2976, 0.5968, 0.0727], ["Si", 0.4017, 0.3013, 0.0725], ["Si", 0.5006, 0.0012, 0.0775], ["Si", 0.5992, 0.6975, 0.0748], ["Si", 0.7001, 0.4001, 0.0712], ["Si", 0.8001, 0.1022, 0.0756], ["Si", 0.9006, 0.7971, 0.0762], ["Si", 0.9998, 0.4979, 0.0708], ["C", 0.1519, 0.0461, 0.0411], ["C", 0.4545, 0.1448, 0.0389], ["C", 0.3489, 0.4485, 0.0297], ["C", 0.647, 0.5526, 0.032], ["C", 0.5481, 0.8528, 0.0417], ["C", 0.8503, 0.9489, 0.0422], ["C", 0.7518, 0.246, 0.0338], ["C", 0.0501, 0.3457, 0.0286], ["C", 0.9481, 0.6531, 0.0355], ["C", 0.2447, 0.7529, 0.0391], ["Si", 0.0014, 0.9923, 0.0073], ["Si", 0.3047, 0.0855, 0.0057], ["Si", 0.2115, 0.366, 0.9883], ["Si", 0.4909, 0.5267, 0.9921], ["Si", 0.3955, 0.8147, 0.0071], ["Si", 0.6995, 0.902, 0.0074], ["Si", 0.6039, 0.1756, 0.999], ["Si", 0.9022, 0.267, 0.992], ["Si", 0.7936, 0.6267, 0.9962], ["Si", 0.0945, 0.7192, 0.9994], ["O", 0.2587, 0.9763, 0.5784], ["Ho", 0.2778, 0.74, 0.5699], ["O", 0.6858, 0.7088, 0.6568], ["O", 0.3538, 0.7874, 0.5005], ["O", 0.0821, 0.477, 0.6822], ["O", 0.6984, 0.2828, 0.8499], ["O", 0.6353, 0.3716, 0.5886], ["O", 0.939, 0.8607, 0.6215], ["Ho", 0.3196, 0.6184, 0.9065], ["O", 0.6466, 0.5124, 0.7759], ["O", 0.7395, 0.7746, 0.9759], ["Ho", 0.9932, 0.4881, 0.9101], ["O", 0.3497, 0.1862, 0.8556], ["O", 0.7834, 0.2578, 0.4747], ["O", 0.4089, 0.5376, 0.5841], ["Ho", 0.3704, 0.8475, 0.718], ["Ho", 0.32, 0.9674, 0.8402], ["O", 0.4358, 0.6865, 0.9749], ["Ho", 0.4404, 0.3269, 0.5516], ["O", 0.6439, 0.5477, 0.4744], ["O", 0.573, 0.1765, 0.5027], ["O", 0.9961, 0.3097, 0.8542], ["O", 0.9429, 0.5149, 0.7701], ["O", 0.6069, 0.2174, 0.7407], ["Ga", 0.061, 0.3957, 0.7407], ["Ho", 0.7592, 0.186, 0.5556], ["O", 0.4366, 0.9969, 0.7801], ["Ho", 0.644, 0.9176, 0.6337], ["O", 0.0697, 0.1446, 0.6384], ["Ho", 0.6606, 0.9996, 0.7542], ["Ho", 0.9344, 0.332, 0.6483], ["O", 0.1333, 0.6351, 0.9545], ["O", 0.9099, 0.6417, 0.4768], ["O", 0.2614, 0.2103, 0.9736], ["O", 0.5746, 0.8642, 0.4734], ["O", 0.4996, 0.1358, 0.597], ["O", 0.2987, 0.6861, 0.7654], ["O", 0.9537, 0.2439, 0.7293], ["Ho", 0.6331, 0.6005, 0.5951], ["O", 0.1324, 0.5791, 0.8571], ["O", 0.5031, 0.0131, 0.6836], ["Ho", 0.0508, 0.7093, 0.663], ["O", 0.1213, 0.0484, 0.4738], ["Ga", 0.9259, 0.0292, 0.6479], ["Ho", 0.8578, 0.1678, 0.877], ["O", 0.8744, 0.3115, 0.9393], ["O", 0.9554, 0.3426, 0.571], ["O", 0.2189, 0.337, 0.7692], ["O", 0.7547, 0.4285, 0.6818], ["O", 0.0517, 0.3258, 0.4752], ["O", 0.3848, 0.3008, 0.6778], ["O", 0.0449, 0.8643, 0.9758], ["O", 0.2294, 0.0336, 0.7143], ["Ho", 0.6054, 0.2641, 0.6619], ["O", 0.9864, 0.7774, 0.7318], ["O", 0.4063, 0.7748, 0.8615], ["O", 0.1381, 0.54, 0.5021], ["O", 0.2587, 0.2944, 0.5931], ["O", 0.8309, 0.0692, 0.8011], ["O", 0.3498, 0.9481, 0.9759], ["Ho", 0.3015, 0.1024, 0.6398], ["O", 0.1229, 0.9185, 0.8103], ["O", 0.6966, 0.9609, 0.5607], ["O", 0.8298, 0.5581, 0.949], ["O", 0.1946, 0.4071, 0.9332], ["Ho", 0.7718, 0.3287, 0.7785], ["O", 0.1145, 0.5928, 0.5979], ["Ho", 0.2101, 0.3565, 0.8425], ["Ho", 0.2783, 0.4713, 0.6398], ["O", 0.7828, 0.1513, 0.6319], ["O", 0.8395, 0.6251, 0.5656], ["Ho", 0.0963, 0.6966, 0.7932], ["Ho", 0.7534, 0.6305, 0.7242], ["Ho", 0.8934, 0.8472, 0.5467], ["O", 0.3241, 0.1529, 0.5038], ["O", 0.5642, 0.254, 0.9543], ["Ho", 0.0056, 0.0183, 0.7521], ["O", 0.3691, 0.4439, 0.4784], ["O", 0.4863, 0.4858, 0.9382], ["O", 0.6592, 0.0306, 0.9756], ["O", 0.4009, 0.4806, 0.851], ["Ga", 0.9973, 0.521, 0.5531], ["Ho", 0.4827, 0.6412, 0.8035], ["Ho", 0.3763, 0.1907, 0.745], ["O", 0.8481, 0.9455, 0.4715], ["Ho", 0.125, 0.1579, 0.55], ["O", 0.957, 0.1139, 0.9734], ["Ho", 0.4748, 0.9801, 0.541], ["Ho", 0.5139, 0.3172, 0.8878], ["O", 0.2667, 0.7318, 0.6597], ["O", 0.5906, 0.7796, 0.7498], ["O", 0.8272, 0.987, 0.7021], ["O", 0.9396, 0.0628, 0.5499], ["O", 0.0877, 0.7862, 0.512], ["O", 0.4972, 0.8037, 0.5896]]}, "definitions": "The barrier for holes is the channel's valence edge less the insulator's, and that for electrons is the insulator's conduction edge less the channel's. By our own rule, the glass's valence edge passes over one filled level for every 20 anions, which in oxides usually puts it 0.2 to 0.7 eV under the highest, and with nitrogen can put it further. Its conduction edge passes over up to as many empty levels that are spread over fewer than ten atoms.", "run_times": ["r²SCAN and HSE06 on the channel's crystal in our DFT code (8 atoms): 9 s on 16 vCPUs (AMD EPYC).", "melt, quench and vibrations of the glass with PET-MAD, 6 runs (100 atoms): 1,534 to 1,810 s each on 4 vCPUs (AMD EPYC).", "r²SCAN relaxation of the glass in our DFT code, 6 runs (100 atoms): 187 to 495 s each on 16 vCPUs (AMD EPYC, Intel Xeon).", "levels of the glass in our DFT code, once with HSE06 and twice with dielectric-dependent PBE0, 6 runs (100 atoms): 275 to 605 s each on 16 vCPUs (AMD EPYC, Intel Xeon).", "melt and quench of the insulator on the channel with PET-MAD, 10 runs (225 atoms): 624 to 1,471 s each on 16 vCPUs (AMD EPYC, Intel Xeon).", "r²SCAN relaxation of the stack in our DFT code, 10 runs (225 atoms): 90 to 294 s each on 16 vCPUs (AMD EPYC, Intel Xeon)."]}